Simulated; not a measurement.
{"formula": "Ba2SiP3", "space_group": "Cmce", "property": "electric field gradients and quadrupole couplings", "method": {"name": "r²SCAN+rVV10", "program": "dft", "known_error": "In our tests on 74 crystals, 83 quadrupole couplings of various elements lay typically 10% from the measured ones, and within 25% four times in five, though small ones can be far off."}, "notes": ["The gradients are for atoms at rest. Vzz is the tensor's principal value of largest size. A coupling is the size of eQVzz/h, for the isotope's tabulated quadrupole moment Q (Stone, IAEA, INDC(NDS)-0833, 2021). A site's number counts its element's sites in the structure's order."], "caution": "Some of these results are doubtful; see the notes after them.", "values": {"sites": {"Ba1": {"Vzz_1e21_V_per_m2": 10.5, "asymmetry": 0.0, "Vzz_axis": "at 81° to its shortest bond (to P)", "isotope": "137Ba", "quadrupole_coupling_size_MHz": 60.1, "highest_NQR_line_MHz": 30.1}, "Ba2": {"Vzz_1e21_V_per_m2": 7.45, "asymmetry": 0.11, "Vzz_axis": "at 89° to its shortest bond (to P)", "isotope": "137Ba", "quadrupole_coupling_size_MHz": 42.5, "highest_NQR_line_MHz": 21.3}, "Si": {"Vzz_1e21_V_per_m2": -3.97, "asymmetry": 0.88}, "P1": {"Vzz_1e21_V_per_m2": 8.96, "asymmetry": 0.16}, "P2": {"Vzz_1e21_V_per_m2": 4.8, "asymmetry": 0.87}, "P3": {"Vzz_1e21_V_per_m2": 4.89, "asymmetry": 0.88}}}, "structure": {"cell": {"a": 6.328, "b": 13.421, "c": 15.458}, "sites": [["Ba", "8f", 0, 0.0524, 0.1557], ["Ba", "8f", 0, 0.1421, 0.5638], ["Si", "8f", 0, 0.2461, 0.3457], ["P", "8e", 0.25, 0.3169, 0.25], ["P", "8f", 0, 0.0847, 0.3625], ["P", "8f", 0, 0.1516, 0.958]], "relaxed_in": "r²SCAN+rVV10", "starting_structure": "a calculated one from the Alexandria database"}, "ground_state": {"method": "r²SCAN+rVV10", "program": "dft", "energy_above_hull_meV_per_atom": 92, "magnetic_order": "none"}, "notes_on_the_results": {"notes": ["At Si, P1, P2 and P3, a coarser mesh of k-points may change the gradient by up to a quarter, or by 0.04 × 10²¹ V/m² where it is small.", "Where the asymmetry is near 1, Vzz's sign and axis say little."]}, "run_times": {"this_property": ["r²SCAN+rVV10 single point with electric field gradients, 2 runs (24 atoms): 38 s (128 k-points) and 57 s (320 k-points) on 16 vCPUs (Intel Xeon)."]}}